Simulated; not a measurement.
{"material": "amorphous Sm₀.₉Ga₀.₁O₁.₅ on GaN", "family": "amorphous insulators on GaN and silicon carbide", "design": {"channel": "GaN", "host": "Sm", "guest": "Ga", "share": 0.1, "nitrogen": 0}, "what": "one periodic stack of amorphous Sm₀.₉Ga₀.₁O₁.₅ and GaN(0001), with two interfaces", "formula": "Ga124Sm36H18N120O69", "method": "Quenched from the melt with the learned potential PET-MAD, and partly relaxed in r²SCAN (our DFT code) with the channel's inner planes held. The barriers use this stack's line-up, HSE06 edges for the channel, and dielectric-dependent PBE0 edges for the vibrating glass. The channel is two mirrored halves, whose backs are capped with hydrogen and face each other across a gap.", "check_against_measurements": {"summary": "Barriers for holes were compared with 18 photoemission values from three groups, mostly of simple oxides on GaN. A change of insulator within one group's values was 0.63 eV off, against 1.03 eV for predicting no change, but among the metal oxides alone it was hardly better than predicting no change. Barriers for electrons failed the same check (1.6 eV off, no better than no change), and oxynitrides, the interface's own dipole and the other properties are unchecked.", "properties": {"barrier for holes": {"bar": "missed, with an error in a change of 0.63 eV, where 0.5 was allowed and predicting no change gives 1.03", "least_change_taken_as_resolved": "0.65 eV"}}, "failed": {"barrier for electrons": "an error in a change of 1.63 eV, against a bar of 0.50 and 1.60 for predicting no change"}}, "known_limit": "Against 12 measured cases on GaN and SiC, ten of this method's conduction edges were within about 0.8 eV, as often high as low. MgO's was about 3 eV too low, and that of an oxide of Al and Ti 1.5 eV too high. So a change in the barrier for electrons between insulators was no better than predicting none. Where our DFT code holds a lanthanide's 4f shell in the core, it uses pslibrary's PAW files with an added f projector. That projector was set by agreement with VASP, so a repeat in VASP isn't wholly independent.", "caveats": ["The learned potential treated Sm as Y. DFT has Sm with its 4f shell in the core, so the edges leave out any 4f levels.", "By our own rule, a cell is partly crystallised if its cations' strongest Bragg peak is over half a perfect crystal's. Glassy ones have 0.15 to 0.4 of it, and some lie between.", "The hybrid's gaps of these glasses can miss those of real films by about 2 eV either way. Silica's is 9.9 eV against a measured 8.9 (Afanas'ev and Stesmans, 2000), and MgO's barriers on GaN are 2.3 eV for holes and 0.1 for electrons, against a measured 1.2 and 2.8 (Supardan and colleagues, 2019)."], "quench_ps": 13.8, "partly_crystallised": false, "strongest_bragg_peak_of_the_cations": 0.388, "barriers_ev": {"electrons": 1.058, "holes": 1.09}, "r2scan_gap_at_one_k_point_ev": 2.386, "largest_force_left_ev_angstrom": 0.352, "structure_from_learned_potential": {"lattice_angstrom": [[9.567, 5.524, 0.0], [-9.567, 5.524, 0.0], [0.0, 0.0, 45.501]], "sites_fractional": [["Ga", 0.0035, 0.4966, 0.615], ["Ga", 0.1695, 0.8332, 0.6158], ["Ga", 0.006, 0.0038, 0.6207], ["Ga", 0.1697, 0.332, 0.6193], ["Ga", 0.3338, 0.6667, 0.6158], ["Ga", 0.3435, 0.1662, 0.616], ["Ga", 0.5002, 0.4992, 0.6172], ["Ga", 0.6745, 0.8315, 0.6157], ["Ga", 0.501, 0.9946, 0.6143], ["Ga", 0.67, 0.3319, 0.6143], ["Ga", 0.8391, 0.6648, 0.6173], ["Ga", 0.828, 0.1604, 0.6162], ["N", 0.1679, 0.6662, 0.6015], ["N", 0.3351, 0.9979, 0.6016], ["N", 0.1732, 0.167, 0.6046], ["N", 0.3317, 0.4975, 0.6031], ["N", 0.5042, 0.8288, 0.6022], ["N", 0.5037, 0.3354, 0.6021], ["N", 0.6704, 0.6621, 0.6026], ["N", 0.8412, 0.0005, 0.6028], ["N", 0.6662, 0.1633, 0.6008], ["N", 0.8374, 0.4992, 0.602], ["N", 0.0021, 0.8369, 0.6039], ["N", 0.0012, 0.3267, 0.6034], ["Ga", 0.1669, 0.6668, 0.5591], ["Ga", 0.3332, 0.9997, 0.5591], ["Ga", 0.1667, 0.1663, 0.5607], ["Ga", 0.3326, 0.4991, 0.56], ["Ga", 0.5005, 0.8324, 0.5593], ["Ga", 0.5002, 0.334, 0.5594], ["Ga", 0.6671, 0.6657, 0.5598], ["Ga", 0.8352, 0.0001, 0.56], ["Ga", 0.6669, 0.1662, 0.5588], ["Ga", 0.834, 0.5005, 0.5593], ["Ga", 0.9999, 0.8345, 0.5604], ["Ga", 0.0005, 0.332, 0.56], ["N", 0.0, 0.5, 0.5455], ["N", 0.1667, 0.8333, 0.5455], ["N", 0.0, 0.0, 0.5455], ["N", 0.1667, 0.3333, 0.5455], ["N", 0.3333, 0.6667, 0.5455], ["N", 0.3333, 0.1667, 0.5455], ["N", 0.5, 0.5, 0.5455], ["N", 0.6667, 0.8333, 0.5455], ["N", 0.5, 0.0, 0.5455], ["N", 0.6667, 0.3333, 0.5455], ["N", 0.8333, 0.6667, 0.5455], ["N", 0.8333, 0.1667, 0.5455], ["Ga", 0.0, 0.5, 0.5025], ["Ga", 0.1667, 0.8333, 0.5025], ["Ga", 0.0, 0.0, 0.5025], ["Ga", 0.1667, 0.3333, 0.5025], ["Ga", 0.3333, 0.6667, 0.5025], ["Ga", 0.3333, 0.1667, 0.5025], ["Ga", 0.5, 0.5, 0.5025], ["Ga", 0.6667, 0.8333, 0.5025], ["Ga", 0.5, 0.0, 0.5025], ["Ga", 0.6667, 0.3333, 0.5025], ["Ga", 0.8333, 0.6667, 0.5025], ["Ga", 0.8333, 0.1667, 0.5025], ["N", 0.1667, 0.6667, 0.4884], ["N", 0.3333, 1.0, 0.4884], ["N", 0.1667, 0.1667, 0.4884], ["N", 0.3333, 0.5, 0.4884], ["N", 0.5, 0.8333, 0.4884], ["N", 0.5, 0.3333, 0.4884], ["N", 0.6667, 0.6667, 0.4884], ["N", 0.8333, 1.0, 0.4884], ["N", 0.6667, 0.1667, 0.4884], ["N", 0.8333, 0.5, 0.4884], ["N", 0.0, 0.8333, 0.4884], ["N", 1.0, 0.3333, 0.4884], ["Ga", 0.1667, 0.6667, 0.4454], ["Ga", 0.3333, 1.0, 0.4454], ["Ga", 0.1667, 0.1667, 0.4454], ["Ga", 0.3333, 0.5, 0.4454], ["Ga", 0.5, 0.8333, 0.4454], ["Ga", 0.5, 0.3333, 0.4454], ["Ga", 0.6667, 0.6667, 0.4454], ["Ga", 0.8333, 1.0, 0.4454], ["Ga", 0.6667, 0.1667, 0.4454], ["Ga", 0.8333, 0.5, 0.4454], ["Ga", 0.0, 0.8333, 0.4454], ["Ga", 1.0, 0.3333, 0.4454], ["N", 0.0, 0.5, 0.4313], ["N", 0.1667, 0.8333, 0.4313], ["N", 0.0, 0.0, 0.4313], ["N", 0.1667, 0.3333, 0.4313], ["N", 0.3333, 0.6667, 0.4313], ["N", 0.3333, 0.1667, 0.4313], ["N", 0.5, 0.5, 0.4313], ["N", 0.6667, 0.8333, 0.4313], ["N", 0.5, 0.0, 0.4313], ["N", 0.6667, 0.3333, 0.4313], ["N", 0.8333, 0.6667, 0.4313], ["N", 0.8333, 0.1667, 0.4313], ["Ga", 0.0, 0.5, 0.3883], ["Ga", 0.1667, 0.8333, 0.3883], ["Ga", 0.0, 0.0, 0.3883], ["Ga", 0.1667, 0.3333, 0.3883], ["Ga", 0.3333, 0.6667, 0.3883], ["Ga", 0.3333, 0.1667, 0.3883], ["Ga", 0.5, 0.5, 0.3883], ["Ga", 0.6667, 0.8333, 0.3883], ["Ga", 0.5, 0.0, 0.3883], ["Ga", 0.6667, 0.3333, 0.3883], ["Ga", 0.8333, 0.6667, 0.3883], ["Ga", 0.8333, 0.1667, 0.3883], ["N", 0.1667, 0.6667, 0.3743], ["N", 0.3333, 1.0, 0.3743], ["N", 0.1667, 0.1667, 0.3743], ["N", 0.3333, 0.5, 0.3743], ["N", 0.5, 0.8333, 0.3743], ["N", 0.5, 0.3333, 0.3743], ["N", 0.6667, 0.6667, 0.3743], ["N", 0.8333, 1.0, 0.3743], ["N", 0.6667, 0.1667, 0.3743], ["N", 0.8333, 0.5, 0.3743], ["N", 0.0, 0.8333, 0.3743], ["N", 1.0, 0.3333, 0.3743], ["H", 0.3333, 1.0, 0.3518], ["H", 0.1667, 0.1667, 0.3518], ["H", 0.3333, 0.5, 0.3518], ["H", 0.5, 0.8333, 0.3518], ["H", 0.6667, 0.6667, 0.3518], ["H", 0.6667, 0.1667, 0.3518], ["H", 0.8333, 0.5, 0.3518], ["H", 0.0, 0.8333, 0.3518], ["H", 1.0, 0.3333, 0.3518], ["Ga", 0.9959, 0.511, 0.9978], ["Ga", 0.1632, 0.8345, 0.0082], ["Ga", 0.9941, 0.9926, 0.9978], ["Ga", 0.1592, 0.3301, 0.9976], ["Ga", 0.3315, 0.6698, 0.9983], ["Ga", 0.3268, 0.1686, 0.9997], ["Ga", 0.4912, 0.5009, 0.9979], ["Ga", 0.6682, 0.8403, 0.0019], ["Ga", 0.4996, 0.0031, 0.9985], ["Ga", 0.6622, 0.333, 0.9996], ["Ga", 0.8163, 0.6577, 0.0004], ["Ga", 0.8352, 0.1769, 0.9998], ["N", 0.1662, 0.669, 0.0143], ["N", 0.3319, 0.0025, 0.0138], ["N", 0.1581, 0.1635, 0.0133], ["N", 0.3242, 0.4992, 0.0129], ["N", 0.496, 0.8357, 0.0135], ["N", 0.4945, 0.3355, 0.0132], ["N", 0.6563, 0.6668, 0.015], ["N", 0.838, 0.008, 0.0141], ["N", 0.6626, 0.1666, 0.0143], ["N", 0.827, 0.4987, 0.0146], ["N", 0.9912, 0.8266, 0.0143], ["N", 0.0019, 0.3449, 0.0129], ["Ga", 0.1666, 0.6642, 0.0576], ["Ga", 0.3358, 0.0024, 0.0576], ["Ga", 0.1651, 0.1666, 0.0563], ["Ga", 0.3322, 0.4996, 0.056], ["Ga", 0.4991, 0.8336, 0.0566], ["Ga", 0.5, 0.3346, 0.0563], ["Ga", 0.6645, 0.6659, 0.0572], ["Ga", 0.8348, 0.0019, 0.0568], ["Ga", 0.6665, 0.1668, 0.0568], ["Ga", 0.8329, 0.4994, 0.057], ["Ga", 0.9967, 0.8327, 0.0578], ["Ga", 0.001, 0.3352, 0.0561], ["N", 0.0, 0.5, 0.0711], ["N", 0.1667, 0.8333, 0.0711], ["N", 0.0, 0.0, 0.0711], ["N", 0.1667, 0.3333, 0.0711], ["N", 0.3333, 0.6667, 0.0711], ["N", 0.3333, 0.1667, 0.0711], ["N", 0.5, 0.5, 0.0711], ["N", 0.6667, 0.8333, 0.0711], ["N", 0.5, 0.0, 0.0711], ["N", 0.6667, 0.3333, 0.0711], ["N", 0.8333, 0.6667, 0.0711], ["N", 0.8333, 0.1667, 0.0711], ["Ga", 0.0, 0.5, 0.1142], ["Ga", 0.1667, 0.8333, 0.1142], ["Ga", 0.0, 0.0, 0.1142], ["Ga", 0.1667, 0.3333, 0.1142], ["Ga", 0.3333, 0.6667, 0.1142], ["Ga", 0.3333, 0.1667, 0.1142], ["Ga", 0.5, 0.5, 0.1142], ["Ga", 0.6667, 0.8333, 0.1142], ["Ga", 0.5, 0.0, 0.1142], ["Ga", 0.6667, 0.3333, 0.1142], ["Ga", 0.8333, 0.6667, 0.1142], ["Ga", 0.8333, 0.1667, 0.1142], ["N", 0.1667, 0.6667, 0.1282], ["N", 0.3333, 1.0, 0.1282], ["N", 0.1667, 0.1667, 0.1282], ["N", 0.3333, 0.5, 0.1282], ["N", 0.5, 0.8333, 0.1282], ["N", 0.5, 0.3333, 0.1282], ["N", 0.6667, 0.6667, 0.1282], ["N", 0.8333, 1.0, 0.1282], ["N", 0.6667, 0.1667, 0.1282], ["N", 0.8333, 0.5, 0.1282], ["N", 0.0, 0.8333, 0.1282], ["N", 1.0, 0.3333, 0.1282], ["Ga", 0.1667, 0.6667, 0.1712], ["Ga", 0.3333, 1.0, 0.1712], ["Ga", 0.1667, 0.1667, 0.1712], ["Ga", 0.3333, 0.5, 0.1712], ["Ga", 0.5, 0.8333, 0.1712], ["Ga", 0.5, 0.3333, 0.1712], ["Ga", 0.6667, 0.6667, 0.1712], ["Ga", 0.8333, 1.0, 0.1712], ["Ga", 0.6667, 0.1667, 0.1712], ["Ga", 0.8333, 0.5, 0.1712], ["Ga", 0.0, 0.8333, 0.1712], ["Ga", 1.0, 0.3333, 0.1712], ["N", 0.0, 0.5, 0.1853], ["N", 0.1667, 0.8333, 0.1853], ["N", 0.0, 0.0, 0.1853], ["N", 0.1667, 0.3333, 0.1853], ["N", 0.3333, 0.6667, 0.1853], ["N", 0.3333, 0.1667, 0.1853], ["N", 0.5, 0.5, 0.1853], ["N", 0.6667, 0.8333, 0.1853], ["N", 0.5, 0.0, 0.1853], ["N", 0.6667, 0.3333, 0.1853], ["N", 0.8333, 0.6667, 0.1853], ["N", 0.8333, 0.1667, 0.1853], ["Ga", 0.0, 0.5, 0.2283], ["Ga", 0.1667, 0.8333, 0.2283], ["Ga", 0.0, 0.0, 0.2283], ["Ga", 0.1667, 0.3333, 0.2283], ["Ga", 0.3333, 0.6667, 0.2283], ["Ga", 0.3333, 0.1667, 0.2283], ["Ga", 0.5, 0.5, 0.2283], ["Ga", 0.6667, 0.8333, 0.2283], ["Ga", 0.5, 0.0, 0.2283], ["Ga", 0.6667, 0.3333, 0.2283], ["Ga", 0.8333, 0.6667, 0.2283], ["Ga", 0.8333, 0.1667, 0.2283], ["N", 0.1667, 0.6667, 0.2424], ["N", 0.3333, 1.0, 0.2424], ["N", 0.1667, 0.1667, 0.2424], ["N", 0.3333, 0.5, 0.2424], ["N", 0.5, 0.8333, 0.2424], ["N", 0.5, 0.3333, 0.2424], ["N", 0.6667, 0.6667, 0.2424], ["N", 0.8333, 1.0, 0.2424], ["N", 0.6667, 0.1667, 0.2424], ["N", 0.8333, 0.5, 0.2424], ["N", 0.0, 0.8333, 0.2424], ["N", 1.0, 0.3333, 0.2424], ["H", 0.3333, 1.0, 0.2648], ["H", 0.1667, 0.1667, 0.2648], ["H", 0.3333, 0.5, 0.2648], ["H", 0.5, 0.8333, 0.2648], ["H", 0.6667, 0.6667, 0.2648], ["H", 0.6667, 0.1667, 0.2648], ["H", 0.8333, 0.5, 0.2648], ["H", 0.0, 0.8333, 0.2648], ["H", 1.0, 0.3333, 0.2648], ["O", 0.1548, 0.3089, 0.956], ["Sm", 0.8347, 0.4562, 0.6856], ["O", 0.3107, 0.1531, 0.9598], ["O", 0.0283, 0.1129, 0.8862], ["O", 0.5105, 0.4103, 0.7731], ["O", 0.6919, 0.8698, 0.9625], ["O", 0.3166, 0.6787, 0.9576], ["Sm", 0.4948, 0.2486, 0.8098], ["Ga", 0.1859, 0.0879, 0.7961], ["O", 0.6771, 0.3164, 0.6544], ["Sm", 0.0914, 0.653, 0.8765], ["Sm", 0.2477, 0.1797, 0.6872], ["Sm", 0.2905, 0.9991, 0.8684], ["O", 0.4944, 0.4278, 0.8372], ["O", 0.677, 0.9738, 0.8507], ["O", 0.653, 0.2077, 0.7878], ["O", 0.6572, 0.7326, 0.7664], ["O", 0.0482, 0.5923, 0.8292], ["O", 0.0377, 0.0285, 0.663], ["O", 0.0394, 0.6516, 0.7037], ["O", 0.3186, 0.7673, 0.8735], ["Sm", 0.6739, 0.6524, 0.6824], ["O", 0.8049, 0.073, 0.7787], ["Sm", 0.5806, 0.6113, 0.8079], ["O", 0.501, 0.0124, 0.9572], ["O", 0.778, 0.65, 0.9612], ["O", 0.5767, 0.1211, 0.7082], ["Sm", 0.2256, 0.5643, 0.8126], ["Sm", 0.4571, 0.7167, 0.7492], ["O", 0.6977, 0.833, 0.6554], ["Sm", 0.9614, 0.2017, 0.6851], ["O", 0.5542, 0.8271, 0.9121], ["Sm", 0.3051, 0.9316, 0.7466], ["O", 0.4649, 0.513, 0.9581], ["O", 0.472, 0.063, 0.8356], ["O", 0.3439, 0.5288, 0.7764], ["O", 0.6391, 0.3402, 0.8991], ["Sm", 0.2828, 0.5001, 0.9318], ["Sm", 0.844, 0.4106, 0.8055], ["Sm", 0.719, 0.5525, 0.7502], ["Sm", 0.3159, 0.3321, 0.8641], ["O", 0.8502, 0.6568, 0.6581], ["O", 0.0147, 0.4948, 0.6554], ["O", 0.1674, 0.3737, 0.8386], ["O", 0.805, 0.6048, 0.798], ["O", 0.87, 0.2556, 0.8358], ["O", 0.6968, 0.7141, 0.8481], ["Sm", 0.997, 0.2183, 0.8028], ["Sm", 0.0618, 0.5343, 0.7424], ["O", 0.0395, 0.4106, 0.7839], ["O", 0.6613, 0.3296, 0.9596], ["Sm", 0.8421, 0.3927, 0.9312], ["O", 0.169, 0.8443, 0.9098], ["O", 0.384, 0.1701, 0.6567], ["O", 0.831, 0.4377, 0.7543], ["Sm", 0.363, 0.8441, 0.9237], ["Sm", 0.6958, 0.0331, 0.9353], ["Ga", 0.3341, 0.3712, 0.7593], ["Sm", 0.5179, 0.7653, 0.8662], ["O", 0.8474, 0.7682, 0.7211], ["O", 0.4878, 0.5084, 0.6574], ["O", 0.3052, 0.3519, 0.7192], ["O", 0.8422, 0.2101, 0.9604], ["Sm", 0.0193, 0.8369, 0.6884], ["O", 0.3274, 0.0752, 0.7788], ["O", 0.2646, 0.1452, 0.8332], ["Sm", 0.3362, 0.5247, 0.6866], ["O", 0.3098, 0.1786, 0.8972], ["O", 0.1738, 0.3236, 0.6616], ["O", 0.8083, 0.0394, 0.7166], ["O", 0.6924, 0.3656, 0.8402], ["O", 0.1751, 0.2286, 0.7766], ["Sm", 0.6326, 0.6908, 0.9352], ["O", 0.1655, 0.8221, 0.6561], ["O", 0.5015, 0.991, 0.6546], ["O", 0.4587, 0.7315, 0.8168], ["Sm", 0.6271, 0.9388, 0.6839], ["O", 0.154, 0.7378, 0.7707], ["Sm", 0.6924, 0.5165, 0.8717], ["O", 0.2638, 0.6207, 0.7199], ["Sm", 0.736, 0.1897, 0.744], ["O", 0.4332, 0.5294, 0.8935], ["O", 0.0575, 0.8439, 0.8518], ["O", 0.1052, 0.4752, 0.9005], ["Sm", 0.8902, 0.8955, 0.8664], ["O", 0.5389, 0.7205, 0.7055], ["Sm", 0.4835, 0.2026, 0.9309], ["Sm", 0.9923, 0.2838, 0.8755], ["O", 0.8044, 0.2067, 0.9019], ["O", 0.6699, 0.4782, 0.7063], ["Sm", 0.1395, 0.1284, 0.9319], ["O", 0.9247, 0.3395, 0.7124], ["O", 0.0017, 0.9487, 0.7912], ["O", 0.9912, 0.5677, 0.9596], ["O", 0.3132, 0.6672, 0.6566], ["Ga", 0.1548, 0.6628, 0.6717], ["Sm", 0.5932, 0.9883, 0.8065], ["Sm", 0.0183, 0.7578, 0.8061], ["O", 0.893, 0.5732, 0.8988], ["Ga", 0.5353, 0.1573, 0.6713], ["O", 0.4958, 0.9233, 0.7592], ["Sm", 0.8438, 0.92, 0.7529], ["Sm", 0.6545, 0.1759, 0.8669], ["O", 0.8157, 0.7709, 0.9041], ["Sm", 0.9641, 0.7434, 0.9351], ["O", 0.4773, 0.0464, 0.8989], ["O", 0.007, 0.9518, 0.9583], ["O", 0.1971, 0.9979, 0.7141], ["O", 0.7997, 0.1333, 0.6563]]}, "structure_after_r2scan": {"lattice_angstrom": [[9.567, 5.524, 0.0], [-9.567, 5.524, 0.0], [0.0, 0.0, 45.501]], "sites_fractional": [["Ga", 0.015, 0.5029, 0.6158], ["Ga", 0.1731, 0.8359, 0.616], ["Ga", 0.006, 0.0021, 0.6185], ["Ga", 0.1662, 0.328, 0.6179], ["Ga", 0.3395, 0.6723, 0.6152], ["Ga", 0.343, 0.1661, 0.6145], ["Ga", 0.4938, 0.4945, 0.6154], ["Ga", 0.6736, 0.8341, 0.617], ["Ga", 0.503, 0.9969, 0.6126], ["Ga", 0.6693, 0.3322, 0.6135], ["Ga", 0.8401, 0.6619, 0.6156], ["Ga", 0.83, 0.1694, 0.615], ["N", 0.1736, 0.6717, 0.6012], ["N", 0.336, 0.9983, 0.6007], ["N", 0.173, 0.1658, 0.6032], ["N", 0.3288, 0.4985, 0.6025], ["N", 0.5082, 0.832, 0.6011], ["N", 0.5032, 0.3353, 0.6009], ["N", 0.6692, 0.6623, 0.6035], ["N", 0.8401, 0.0033, 0.6035], ["N", 0.6663, 0.1657, 0.5996], ["N", 0.8426, 0.4973, 0.602], ["N", 0.0035, 0.8352, 0.6032], ["N", 0.0039, 0.3313, 0.6023], ["Ga", 0.1675, 0.6675, 0.559], ["Ga", 0.3331, 0.9995, 0.5587], ["Ga", 0.167, 0.1666, 0.5601], ["Ga", 0.3318, 0.4994, 0.5597], ["Ga", 0.5012, 0.8327, 0.5589], ["Ga", 0.5002, 0.3338, 0.5587], ["Ga", 0.6668, 0.6662, 0.5601], ["Ga", 0.8345, 0.0003, 0.5602], ["Ga", 0.6669, 0.1666, 0.5581], ["Ga", 0.835, 0.4998, 0.5593], ["Ga", 0.0007, 0.8344, 0.56], ["Ga", 0.0009, 0.3332, 0.5596], ["N", 0.0, 0.5, 0.5455], ["N", 0.1667, 0.8333, 0.5455], ["N", 0.0, 0.0, 0.5455], ["N", 0.1667, 0.3333, 0.5455], ["N", 0.3333, 0.6667, 0.5455], ["N", 0.3333, 0.1667, 0.5455], ["N", 0.5, 0.5, 0.5455], ["N", 0.6667, 0.8333, 0.5455], ["N", 0.5, 0.0, 0.5455], ["N", 0.6667, 0.3333, 0.5455], ["N", 0.8333, 0.6667, 0.5455], ["N", 0.8333, 0.1667, 0.5455], ["Ga", 0.0, 0.5, 0.5025], ["Ga", 0.1667, 0.8333, 0.5025], ["Ga", 0.0, 0.0, 0.5025], ["Ga", 0.1667, 0.3333, 0.5025], ["Ga", 0.3333, 0.6667, 0.5025], ["Ga", 0.3333, 0.1667, 0.5025], ["Ga", 0.5, 0.5, 0.5025], ["Ga", 0.6667, 0.8333, 0.5025], ["Ga", 0.5, 0.0, 0.5025], ["Ga", 0.6667, 0.3333, 0.5025], ["Ga", 0.8333, 0.6667, 0.5025], ["Ga", 0.8333, 0.1667, 0.5025], ["N", 0.1667, 0.6667, 0.4884], ["N", 0.3333, 1.0, 0.4884], ["N", 0.1667, 0.1667, 0.4884], ["N", 0.3333, 0.5, 0.4884], ["N", 0.5, 0.8333, 0.4884], ["N", 0.5, 0.3333, 0.4884], ["N", 0.6667, 0.6667, 0.4884], ["N", 0.8333, 1.0, 0.4884], ["N", 0.6667, 0.1667, 0.4884], ["N", 0.8333, 0.5, 0.4884], ["N", 0.0, 0.8333, 0.4884], ["N", 1.0, 0.3333, 0.4884], ["Ga", 0.1667, 0.6667, 0.4454], ["Ga", 0.3333, 1.0, 0.4454], ["Ga", 0.1667, 0.1667, 0.4454], ["Ga", 0.3333, 0.5, 0.4454], ["Ga", 0.5, 0.8333, 0.4454], ["Ga", 0.5, 0.3333, 0.4454], ["Ga", 0.6667, 0.6667, 0.4454], ["Ga", 0.8333, 1.0, 0.4454], ["Ga", 0.6667, 0.1667, 0.4454], ["Ga", 0.8333, 0.5, 0.4454], ["Ga", 0.0, 0.8333, 0.4454], ["Ga", 1.0, 0.3333, 0.4454], ["N", 0.0, 0.5, 0.4313], ["N", 0.1667, 0.8333, 0.4313], ["N", 0.0, 0.0, 0.4313], ["N", 0.1667, 0.3333, 0.4313], ["N", 0.3333, 0.6667, 0.4313], ["N", 0.3333, 0.1667, 0.4313], ["N", 0.5, 0.5, 0.4313], ["N", 0.6667, 0.8333, 0.4313], ["N", 0.5, 0.0, 0.4313], ["N", 0.6667, 0.3333, 0.4313], ["N", 0.8333, 0.6667, 0.4313], ["N", 0.8333, 0.1667, 0.4313], ["Ga", 0.0, 0.5, 0.3883], ["Ga", 0.1667, 0.8333, 0.3883], ["Ga", 0.0, 0.0, 0.3883], ["Ga", 0.1667, 0.3333, 0.3883], ["Ga", 0.3333, 0.6667, 0.3883], ["Ga", 0.3333, 0.1667, 0.3883], ["Ga", 0.5, 0.5, 0.3883], ["Ga", 0.6667, 0.8333, 0.3883], ["Ga", 0.5, 0.0, 0.3883], ["Ga", 0.6667, 0.3333, 0.3883], ["Ga", 0.8333, 0.6667, 0.3883], ["Ga", 0.8333, 0.1667, 0.3883], ["N", 0.1667, 0.6667, 0.3743], ["N", 0.3333, 1.0, 0.3743], ["N", 0.1667, 0.1667, 0.3743], ["N", 0.3333, 0.5, 0.3743], ["N", 0.5, 0.8333, 0.3743], ["N", 0.5, 0.3333, 0.3743], ["N", 0.6667, 0.6667, 0.3743], ["N", 0.8333, 1.0, 0.3743], ["N", 0.6667, 0.1667, 0.3743], ["N", 0.8333, 0.5, 0.3743], ["N", 0.0, 0.8333, 0.3743], ["N", 1.0, 0.3333, 0.3743], ["H", 0.3333, 1.0, 0.3518], ["H", 0.1667, 0.1667, 0.3518], ["H", 0.3333, 0.5, 0.3518], ["H", 0.5, 0.8333, 0.3518], ["H", 0.6667, 0.6667, 0.3518], ["H", 0.6667, 0.1667, 0.3518], ["H", 0.8333, 0.5, 0.3518], ["H", 0.0, 0.8333, 0.3518], ["H", 1.0, 0.3333, 0.3518], ["Ga", 0.999, 0.5119, 0.9991], ["Ga", 0.1634, 0.8324, 0.0095], ["Ga", 0.9961, 0.994, 0.0004], ["Ga", 0.16, 0.3289, 0.9982], ["Ga", 0.3309, 0.6638, 0.0017], ["Ga", 0.327, 0.1672, 0.9999], ["Ga", 0.493, 0.4989, 0.9997], ["Ga", 0.6651, 0.8329, 0.0014], ["Ga", 0.5012, 0.9999, 0.9999], ["Ga", 0.6623, 0.3311, 0.0008], ["Ga", 0.8173, 0.6557, 0.0021], ["Ga", 0.8315, 0.1703, 0.9994], ["N", 0.1663, 0.6673, 0.0161], ["N", 0.3325, 0.0011, 0.0141], ["N", 0.1602, 0.1641, 0.0143], ["N", 0.3246, 0.4942, 0.0145], ["N", 0.4968, 0.8327, 0.0145], ["N", 0.4948, 0.3325, 0.0139], ["N", 0.6572, 0.6643, 0.0159], ["N", 0.8341, 0.0026, 0.014], ["N", 0.6633, 0.1645, 0.0149], ["N", 0.8281, 0.4963, 0.0154], ["N", 0.9915, 0.8248, 0.0154], ["N", 0.9993, 0.3406, 0.0125], ["Ga", 0.1664, 0.6642, 0.0585], ["Ga", 0.3362, 0.0028, 0.0578], ["Ga", 0.166, 0.1673, 0.0568], ["Ga", 0.3321, 0.4982, 0.0568], ["Ga", 0.4999, 0.8335, 0.0571], ["Ga", 0.4999, 0.3341, 0.0566], ["Ga", 0.6646, 0.666, 0.0577], ["Ga", 0.8335, 0.001, 0.0567], ["Ga", 0.6669, 0.1668, 0.0571], ["Ga", 0.8328, 0.4991, 0.0574], ["Ga", 0.9966, 0.8323, 0.0584], ["Ga", 0.0005, 0.3345, 0.0559], ["N", 0.0, 0.5, 0.0711], ["N", 0.1667, 0.8333, 0.0711], ["N", 0.0, 0.0, 0.0711], ["N", 0.1667, 0.3333, 0.0711], ["N", 0.3333, 0.6667, 0.0711], ["N", 0.3333, 0.1667, 0.0711], ["N", 0.5, 0.5, 0.0711], ["N", 0.6667, 0.8333, 0.0711], ["N", 0.5, 0.0, 0.0711], ["N", 0.6667, 0.3333, 0.0711], ["N", 0.8333, 0.6667, 0.0711], ["N", 0.8333, 0.1667, 0.0711], ["Ga", 0.0, 0.5, 0.1142], ["Ga", 0.1667, 0.8333, 0.1142], ["Ga", 0.0, 0.0, 0.1142], ["Ga", 0.1667, 0.3333, 0.1142], ["Ga", 0.3333, 0.6667, 0.1142], ["Ga", 0.3333, 0.1667, 0.1142], ["Ga", 0.5, 0.5, 0.1142], ["Ga", 0.6667, 0.8333, 0.1142], ["Ga", 0.5, 0.0, 0.1142], ["Ga", 0.6667, 0.3333, 0.1142], ["Ga", 0.8333, 0.6667, 0.1142], ["Ga", 0.8333, 0.1667, 0.1142], ["N", 0.1667, 0.6667, 0.1282], ["N", 0.3333, 1.0, 0.1282], ["N", 0.1667, 0.1667, 0.1282], ["N", 0.3333, 0.5, 0.1282], ["N", 0.5, 0.8333, 0.1282], ["N", 0.5, 0.3333, 0.1282], ["N", 0.6667, 0.6667, 0.1282], ["N", 0.8333, 1.0, 0.1282], ["N", 0.6667, 0.1667, 0.1282], ["N", 0.8333, 0.5, 0.1282], ["N", 0.0, 0.8333, 0.1282], ["N", 1.0, 0.3333, 0.1282], ["Ga", 0.1667, 0.6667, 0.1712], ["Ga", 0.3333, 1.0, 0.1712], ["Ga", 0.1667, 0.1667, 0.1712], ["Ga", 0.3333, 0.5, 0.1712], ["Ga", 0.5, 0.8333, 0.1712], ["Ga", 0.5, 0.3333, 0.1712], ["Ga", 0.6667, 0.6667, 0.1712], ["Ga", 0.8333, 1.0, 0.1712], ["Ga", 0.6667, 0.1667, 0.1712], ["Ga", 0.8333, 0.5, 0.1712], ["Ga", 0.0, 0.8333, 0.1712], ["Ga", 1.0, 0.3333, 0.1712], ["N", 0.0, 0.5, 0.1853], ["N", 0.1667, 0.8333, 0.1853], ["N", 0.0, 0.0, 0.1853], ["N", 0.1667, 0.3333, 0.1853], ["N", 0.3333, 0.6667, 0.1853], ["N", 0.3333, 0.1667, 0.1853], ["N", 0.5, 0.5, 0.1853], ["N", 0.6667, 0.8333, 0.1853], ["N", 0.5, 0.0, 0.1853], ["N", 0.6667, 0.3333, 0.1853], ["N", 0.8333, 0.6667, 0.1853], ["N", 0.8333, 0.1667, 0.1853], ["Ga", 0.0, 0.5, 0.2283], ["Ga", 0.1667, 0.8333, 0.2283], ["Ga", 0.0, 0.0, 0.2283], ["Ga", 0.1667, 0.3333, 0.2283], ["Ga", 0.3333, 0.6667, 0.2283], ["Ga", 0.3333, 0.1667, 0.2283], ["Ga", 0.5, 0.5, 0.2283], ["Ga", 0.6667, 0.8333, 0.2283], ["Ga", 0.5, 0.0, 0.2283], ["Ga", 0.6667, 0.3333, 0.2283], ["Ga", 0.8333, 0.6667, 0.2283], ["Ga", 0.8333, 0.1667, 0.2283], ["N", 0.1667, 0.6667, 0.2424], ["N", 0.3333, 1.0, 0.2424], ["N", 0.1667, 0.1667, 0.2424], ["N", 0.3333, 0.5, 0.2424], ["N", 0.5, 0.8333, 0.2424], ["N", 0.5, 0.3333, 0.2424], ["N", 0.6667, 0.6667, 0.2424], ["N", 0.8333, 1.0, 0.2424], ["N", 0.6667, 0.1667, 0.2424], ["N", 0.8333, 0.5, 0.2424], ["N", 0.0, 0.8333, 0.2424], ["N", 1.0, 0.3333, 0.2424], ["H", 0.3333, 1.0, 0.2648], ["H", 0.1667, 0.1667, 0.2648], ["H", 0.3333, 0.5, 0.2648], ["H", 0.5, 0.8333, 0.2648], ["H", 0.6667, 0.6667, 0.2648], ["H", 0.6667, 0.1667, 0.2648], ["H", 0.8333, 0.5, 0.2648], ["H", 0.0, 0.8333, 0.2648], ["H", 1.0, 0.3333, 0.2648], ["O", 0.154, 0.3064, 0.957], ["Sm", 0.8518, 0.4375, 0.6821], ["O", 0.3108, 0.1505, 0.9602], ["O", 0.0633, 0.1505, 0.8817], ["O", 0.5002, 0.4276, 0.7709], ["O", 0.6672, 0.8395, 0.9617], ["O", 0.3007, 0.6554, 0.9623], ["Sm", 0.4836, 0.2399, 0.8069], ["Ga", 0.1822, 0.079, 0.7933], ["O", 0.6597, 0.3225, 0.6534], ["Sm", 0.068, 0.6531, 0.8764], ["Sm", 0.2392, 0.1704, 0.6862], ["Sm", 0.294, 0.9795, 0.8654], ["O", 0.4833, 0.4201, 0.8344], ["O", 0.6941, 0.9633, 0.8528], ["O", 0.6443, 0.2053, 0.7843], ["O", 0.6744, 0.7453, 0.7668], ["O", 0.0235, 0.5796, 0.8299], ["O", 0.0259, 0.0146, 0.6601], ["O", 0.0359, 0.6449, 0.7038], ["O", 0.2922, 0.7522, 0.8568], ["Sm", 0.6565, 0.6187, 0.6787], ["O", 0.8105, 0.0807, 0.7756], ["Sm", 0.6077, 0.6182, 0.8092], ["O", 0.5008, 0.0009, 0.959], ["O", 0.7792, 0.6429, 0.9631], ["O", 0.5229, 0.0959, 0.708], ["Sm", 0.2238, 0.5885, 0.8114], ["Sm", 0.4698, 0.7191, 0.7515], ["O", 0.6833, 0.8313, 0.6572], ["Sm", 0.9333, 0.1523, 0.6826], ["O", 0.4912, 0.7501, 0.9129], ["Sm", 0.3061, 0.9194, 0.7401], ["O", 0.4701, 0.5097, 0.9604], ["O", 0.4801, 0.0554, 0.8338], ["O", 0.2834, 0.5211, 0.7637], ["O", 0.654, 0.3203, 0.9006], ["Sm", 0.2963, 0.4994, 0.9316], ["Sm", 0.8378, 0.4065, 0.8033], ["Sm", 0.7188, 0.5506, 0.7467], ["Sm", 0.3013, 0.3079, 0.8631], ["O", 0.8511, 0.6432, 0.6556], ["O", 0.0615, 0.5186, 0.6557], ["O", 0.1773, 0.3899, 0.8368], ["O", 0.8078, 0.6072, 0.7967], ["O", 0.8588, 0.2419, 0.8346], ["O", 0.6899, 0.7046, 0.8546], ["Sm", 0.0032, 0.214, 0.8029], ["Sm", 0.0753, 0.5223, 0.7418], ["O", 0.0301, 0.4042, 0.7852], ["O", 0.6616, 0.3256, 0.9611], ["Sm", 0.8466, 0.3881, 0.9328], ["O", 0.174, 0.8399, 0.9092], ["O", 0.3749, 0.1595, 0.6545], ["O", 0.8419, 0.4394, 0.7518], ["Sm", 0.3505, 0.8252, 0.9303], ["Sm", 0.7042, 0.0067, 0.9302], ["Ga", 0.3242, 0.3785, 0.7564], ["Sm", 0.5043, 0.7667, 0.8639], ["O", 0.8269, 0.7517, 0.7182], ["O", 0.4574, 0.4801, 0.6553], ["O", 0.2875, 0.3454, 0.7173], ["O", 0.827, 0.1836, 0.9597], ["Sm", 0.004, 0.8225, 0.6864], ["O", 0.3111, 0.0428, 0.7785], ["O", 0.2586, 0.1297, 0.8311], ["Sm", 0.3081, 0.5074, 0.6832], ["O", 0.3157, 0.1551, 0.8965], ["O", 0.1561, 0.3025, 0.6591], ["O", 0.7615, 0.0076, 0.7146], ["O", 0.6769, 0.3531, 0.8395], ["O", 0.1848, 0.2283, 0.7756], ["Sm", 0.6387, 0.6665, 0.9318], ["O", 0.1807, 0.836, 0.6565], ["O", 0.5123, 0.0001, 0.6523], ["O", 0.4738, 0.7309, 0.8099], ["Sm", 0.5513, 0.88, 0.6864], ["O", 0.1701, 0.7224, 0.7733], ["Sm", 0.6566, 0.4882, 0.8731], ["O", 0.2996, 0.7183, 0.7116], ["Sm", 0.7197, 0.1765, 0.7403], ["O", 0.455, 0.4865, 0.8958], ["O", 0.0527, 0.8417, 0.8519], ["O", 0.1083, 0.4971, 0.9033], ["Sm", 0.8881, 0.9128, 0.8652], ["O", 0.515, 0.6626, 0.7072], ["Sm", 0.4847, 0.1794, 0.9314], ["Sm", 0.0076, 0.3114, 0.8733], ["O", 0.8239, 0.2055, 0.9019], ["O", 0.6731, 0.4525, 0.704], ["Sm", 0.1347, 0.1236, 0.9307], ["O", 0.939, 0.3217, 0.7119], ["O", 0.9934, 0.9553, 0.7934], ["O", 0.9999, 0.5777, 0.9615], ["O", 0.349, 0.6984, 0.6557], ["Ga", 0.1871, 0.6922, 0.6752], ["Sm", 0.6067, 0.992, 0.8036], ["Sm", 0.0275, 0.7633, 0.8049], ["O", 0.8656, 0.5959, 0.9018], ["Ga", 0.5296, 0.157, 0.67], ["O", 0.5119, 0.9357, 0.7564], ["Sm", 0.8565, 0.9266, 0.7496], ["Sm", 0.6634, 0.1695, 0.8662], ["O", 0.8453, 0.8682, 0.9111], ["Sm", 0.975, 0.7567, 0.9388], ["O", 0.4941, 0.0093, 0.8989], ["O", 0.0146, 0.9576, 0.962], ["O", 0.1597, 0.9904, 0.7174], ["O", 0.809, 0.1869, 0.6544]]}, "definitions": "The barrier for holes is the channel's valence edge less the insulator's, and that for electrons is the insulator's conduction edge less the channel's. By our own rule, the glass's valence edge passes over one filled level for every 20 anions, which in oxides usually puts it 0.2 to 0.7 eV under the highest, and with nitrogen can put it further. Its conduction edge passes over up to as many empty levels that are spread over fewer than ten atoms.", "run_times": ["r²SCAN and HSE06 on the channel's crystal in our DFT code (4 atoms): 11 s on 16 vCPUs (Intel Xeon).", "melt, quench and vibrations of the glass with PET-MAD, 6 runs (100 atoms): 1,388 to 3,920 s each on 4 vCPUs (AMD EPYC).", "r²SCAN relaxation of the glass in our DFT code, 6 runs (100 atoms): 283 to 720 s each on 16 vCPUs (Intel Xeon).", "levels of the glass in our DFT code, once with HSE06 and twice with dielectric-dependent PBE0, 6 runs (100 atoms): 407 to 651 s each on 16 vCPUs (Intel Xeon).", "melt and quench of the insulator on the channel with PET-MAD, 10 runs (277 atoms): 1,050 to 1,613 s each on 16 vCPUs (AMD EPYC).", "r²SCAN relaxation of the stack in our DFT code, 10 runs (367 atoms): 584 to 917 s each on 16 vCPUs (Intel Xeon)."]}